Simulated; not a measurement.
{"step": "CH3OH* → CH2OH* + H*", "covered_by": "(EtCp)*, 2 in the cell, or 1.3 a nm²", "abbreviations": {"EtCp": "ethylcyclopentadienyl, C7H9"}, "face": "Ru(0001)", "about": "Part of a network of reactions for the thermal atomic layer deposition of Ru on itself. The slab was cut from the crystal at rev-vdW-DF2's lattice (a = 2.711, c = 4.276 Å), and is 6.4 Å thick, with its lowest 50% of atoms held. In rev-vdW-DF2's tests of this slab with Cl, CO and an adatom, a finer k-mesh than the energies' moved an energy of adsorption by up to 0.01 eV (0.5%), a wider cell (where the site was the same) by 0.01 eV (0.6%), and more held layers by 0.07 eV (3.3%), where the percentages are of those energies' mean size.", "method": "Plane-wave PAW DFT in our DFT code. rev-vdW-DF2 made the structures and vibrations, from starts that learned potentials proposed, and r²SCAN+rVV10, optB88-vdW and RPBE are single points on those structures. optB88-vdW is close kin to rev-vdW-DF2, so their agreement shows little. RPBE has no dispersion, so it binds large fragments too weakly, to the slab and to each other. A star marks what is adsorbed. Energies are electronic, with no zero-point energy unless they say so. PET-MAD ran with D3 dispersion. The slab is Ru100, with its lowest 50 atoms held, in a cell of 1.59 nm² by 25 Å, with a dipole correction. Its k-mesh is 2×2 shifted for structures and 3×3 shifted for energies, which are extrapolated from a Gaussian smearing of 0.2 eV. Each energy had a search for lower electronic states. rev-vdW-DF2's also tested for a magnet, and the other methods have spin only where it found one. In a bond or a structure the slab's atoms are marked (s) and the layer's (l), and z is from the slab's highest atom under the layer alone. Atoms count as bonded within 1.22 times the sum of their covalent radii plus 0.1 Å, and hollows of different stacking aren't told apart. Wavenumbers are with the slab held still, so by the reduced mass the stretch of a bond to one of its atoms is too low, by up to about half where that atom is much the lighter. The layer is held still too, so the stretch of a heavy atom's bond to one of its light atoms can be several times too low. The layer's copies are spectators, and whatever the equation names is added to them. Every structure has that same count, which stay whole on the slab but are arranged anew, and its energy is taken against the layer alone, as its own search arranged it, which needn't be the lowest way. What is added can squeeze the spectators into the rest of a small cell, which can cost more than on a wide face at this coverage. Only a metal atom that is added, bare or in a complex, may bond to spectators, and not if one of its ligands is their like. Any other bond to one counts as another species, and so as another step. Whether such a layer would form, or last at a process's temperature, isn't tested here. Each reactant and product is at its lowest found, in a cell of its own with the whole layer.", "the_layer_alone_in_rev-vdW-DF2": {"copies_by_their_bonds": {"C to 1 Ru (×5)": 2}}, "search": "The learned potential PET-MAD began 18 scans and 40 guesses with the bonds half made, tried tops in 64 further arrangements of the spectators, and refined the lowest. DFT tried 3 of its lowest paths, and a lower one may exist. Moves between sites, of the spectators too, are taken to be faster than the step.", "known_errors": ["Against 15 barriers of small molecules on Ru, Rh, Ir and NiAl, derived from measurements (three are those of functionals that match molecular beams, one of them RPBE), the mean absolute error was 0.41 eV (46% of the mean size) in rev-vdW-DF2, 0.50 (55%) in r²SCAN+rVV10, 0.35 (39%) in optB88-vdW and 0.16 (18%) in RPBE. On average rev-vdW-DF2 put the 7 from the gas 0.56 eV (77%) too low, the 5 splittings on the surface 0.29 eV (31%) too low and the 3 recombinations 0.28 eV (22%) too high. In rev-vdW-DF2, 29 differences between them of over 0.2 eV (0.87 on average) were 58% off, and 86% had the right sign. So rev-vdW-DF2 missed our pass mark (0.2 eV and 25%, with differences under 50% off and 85% right in sign). RPBE met it. Trends between faces are barely tested. No measured case had a halogen, a precursor or a large ligand, or was on Mo or a silicide.", "That check is of clean faces. Among spectators only two values were checked, water's binding among O on Ru and CO's barrier to burning among O on Rh (with 0.44 of a layer, against the measured 0.5), and the mean absolute error was 0.18 eV (20% of the mean size) in rev-vdW-DF2, 0.33 (37%) in r²SCAN+rVV10, 0.18 (21%) in optB88-vdW and 0.27 (30%) in RPBE. These are too few for a pass.", "A lower arrangement may exist. A fragment that is no step's reactant has seldom had such a start.", "Of 161 random states and tops on covered faces, a search twice as long from another seed found one lower by over 0.1 eV for 29 (18%), by 1.12 eV at most, and only a higher one for 25. It found one for 1 of the 2 that had none.", "In 14 random cases with no spin in the narrower cells, VASP's r²SCAN+rVV10 gave the saddles' heights over their two ends within 0.008 eV of this program's on average (1.0% of their mean size), and 0.04 eV at worst."], "outcome": "The top is a saddle that was converged on DFT's forces, with a negative curvature along its mode. DFT relaxations from its two sides gave the structures before and after it. Those could stop at 0.05 eV/Å, so either may be a shelf and no true minimum.", "top_above_the_reactants_eV": {"covered": {"rev-vdW-DF2": 0.74, "r²SCAN+rVV10": 0.74, "optB88-vdW": 0.85, "RPBE": 1.05, "range": "0.31 eV, 37% of their mean size (0.11 eV without RPBE)"}, "clean": {"rev-vdW-DF2": 0.66, "r²SCAN+rVV10": 0.64, "optB88-vdW": 0.77, "RPBE": 0.88}}, "top_above_the_free_molecule_eV": {"covered": {"rev-vdW-DF2": 0.09, "r²SCAN+rVV10": -0.07, "optB88-vdW": 0.16, "RPBE": 1.03, "range": "1.10 eV, 326% of their mean size (0.23 eV without RPBE)", "signs": "differ"}, "clean": {"rev-vdW-DF2": -0.1, "r²SCAN+rVV10": -0.27, "optB88-vdW": -0.01, "RPBE": 0.76}}, "top_above_the_products_eV": {"covered": {"rev-vdW-DF2": 0.98, "r²SCAN+rVV10": 1.12, "optB88-vdW": 0.91, "RPBE": 0.63, "range": "0.49 eV, 54% of their mean size (0.21 eV without RPBE)"}, "clean": {"rev-vdW-DF2": 0.91, "r²SCAN+rVV10": 0.99, "optB88-vdW": 0.87, "RPBE": 0.81}}, "reaction_energy_eV": {"covered": {"rev-vdW-DF2": -0.24, "r²SCAN+rVV10": -0.39, "optB88-vdW": -0.07, "RPBE": 0.42, "range": "0.81 eV, 289% of their mean size (0.32 eV without RPBE)", "signs": "differ, but only by RPBE's"}, "clean": {"rev-vdW-DF2": -0.25, "r²SCAN+rVV10": -0.35, "optB88-vdW": -0.1, "RPBE": 0.07}}, "rise_of_the_top_from_the_clean_face_eV": {"rev-vdW-DF2": 0.19, "r²SCAN+rVV10": 0.21, "optB88-vdW": 0.17, "RPBE": 0.27, "range": "0.10 eV, 48% of their mean size (0.04 eV without RPBE)", "signs": "agree"}, "rates": {"about": "By transition-state theory, at kT/h over the highest in free energy of the top and the two sides, with no tunnelling, diffusion or count of equivalent paths. Where two fragments meet, a constant is per site, and is to be multiplied by both coverages. The adsorbate's atoms vibrate harmonically on a rigid slab, with imaginary modes and those under 50 cm⁻¹ raised to that, which understates the entropy of what is loosely bound. They leave out the layer's own vibrations and the entropy of its arrangements.", "°C": [200, 300, 400], "forward": {"rev-vdW-DF2_zero_point_change_to_the_top_eV": -0.17, "rev-vdW-DF2_prefactor_over_the_top_at_300_°C_per_s": "4.6e+11", "log10_rate_constant_per_s": {"rev-vdW-DF2": [5.5, 6.6, 7.4], "r²SCAN+rVV10": [5.6, 6.7, 7.5], "optB88-vdW": [4.4, 5.7, 6.6], "RPBE": [2.2, 3.9, 5.1], "range": [3.4, 2.8, 2.4], "range_without_RPBE": [1.2, 1.0, 0.9]}}, "backward": {"rev-vdW-DF2_zero_point_change_to_the_top_eV": 0.01, "rev-vdW-DF2_prefactor_over_the_top_at_300_°C_per_s": "2.1e+13", "log10_rate_constant_per_s": {"rev-vdW-DF2": [2.7, 4.6, 5.9], "r²SCAN+rVV10": [1.2, 3.4, 4.9], "optB88-vdW": [3.4, 5.2, 6.5], "RPBE": [6.4, 7.7, 8.6], "range": [5.2, 4.3, 3.7], "range_without_RPBE": [2.2, 1.8, 1.6]}}, "from_the_gas": {"about": "Of an ideal gas that is trapped at every collision, and then either leaves or takes this step, on 15 sites a nm². It assumes a free way to where the path begins, which may be a ready hole in the layer, so the real chance may be orders of magnitude lower.", "collisions_per_site_and_s_at_10_Pa": [14000.0, 13000.0, 12000.0], "log10_chance_per_collision_if_the_way_in_is_free": {"rev-vdW-DF2": [-4.1, -4.0, -4.0], "r²SCAN+rVV10": [-2.5, -2.7, -2.8], "optB88-vdW": [-4.8, -4.6, -4.5], "RPBE": [-14.1, -12.3, -11.0], "range": [11.6, 9.6, 8.2], "range_without_RPBE": [2.3, 1.9, 1.7]}}}, "in_rev-vdW-DF2": {"apart": {"CH3OH*": "O to 1 Ru", "CH2OH*": "C to 2 Ru; O to 1 Ru", "H*": "H to 3 Ru"}, "along_the_path": {"before": {"eV_against_the_top_on_the_structures_mesh": -0.62, "parting_C1–H2_Å": 1.11, "bonded": "no bond to the slab"}, "top": {"eV_against_the_top_on_the_structures_mesh": 0.0, "parting_C1–H2_Å": 1.47, "bonded": "C to 1 Ru; H to 1 Ru"}, "after": {"eV_against_the_top_on_the_structures_mesh": -0.87, "parting_C1–H2_Å": 2.72, "bonded": "C to 2 Ru; H to 3 Ru; H to 1 Ru; O to 1 Ru"}}, "at_the_top": {"bonds_to_the_slab_Å": {"C1–Ru(s)": [2.31], "H2–Ru(s)": [1.71]}, "own_bonds_Å": {"C1–H3": 1.09, "C1–H4": 1.1, "C1–O5": 1.45, "O5–H6": 0.99}, "bader_charge_e": -0.18, "bader_charges_e": {"C1": 0.27, "H2": -0.03, "H3": 0.06, "H4": 0.04, "O5": -1.05, "H6": 0.53}, "work_function_eV": {"the_layer_alone": 4.08, "with_it": 3.92}, "wavenumbers_cm-1": "954i 124 134 206 239 387 485 545 727 896 1054 1159 1308 1394 1708 2945 3038 3282", "to_the_nearest_spectators_Å": ["H3–H(l) 2.04", "O5–H(l) 2.61"], "structure_Å": "C1 0.00 0.00 2.19; H2 -0.58 0.97 1.24; H3 1.04 -0.29 2.39; H4 -0.33 0.69 2.98; O5 -0.81 -1.19 2.21; H6 -1.76 -0.90 2.11; Ru(s) 0.44 0.44 -0.03; H(l) 1.47 -2.28 2.28; H(l) -2.48 -3.17 2.55"}}, "notes": ["Some of the clean face's values are from a cell of another width."], "doubts": ["The barrier to getting through the layer from the gas has no estimate here, and may be what limits this step."], "run_times": ["a search for a fragment's layers with the learned potential PET-MAD (244 atoms): 4,527 s on 16 vCPUs (AMD EPYC).", "anneals by molecular dynamics, and relaxations with a learned potential, and not DFT (132 atoms): 118 s on one shared H100.", "relaxations with a learned potential, and not DFT (132 atoms): 2 s on one shared H100.", "rev-vdW-DF2 relaxation of a slab in our DFT code, 4 runs (132 atoms): 571 to 856 s each on 16 vCPUs (AMD EPYC).", "rev-vdW-DF2 single point on a slab in our DFT code, with a search for lower electronic states, 4 runs (132 to 138 atoms): 70 to 921 s each on 16 vCPUs (AMD EPYC, Intel Xeon).", "a search for a fragment's poses with the learned potential PET-MAD (106 atoms): 218 s on 16 vCPUs (AMD EPYC).", "a search for a step's saddles with the learned potential PET-MAD, 2 runs (106 to 138 atoms): 1,705 to 1,890 s each on 16 vCPUs (AMD EPYC).", "a search for a fragment's poses among spectators with the learned potential PET-MAD (138 atoms): 512 s on 16 vCPUs (AMD EPYC).", "rev-vdW-DF2 search for a saddle and its ends in our DFT code, with the learned potential PET-MAD choosing the steps (138 atoms): 6,590 s on 16 vCPUs (Intel Xeon).", "r²SCAN+rVV10 single point on a slab in our DFT code, with a search for lower electronic states, 2 runs (132 to 138 atoms): 629 to 1,544 s each on 16 vCPUs (AMD EPYC, Intel Xeon).", "optB88-vdW single point on a slab in our DFT code, with a search for lower electronic states, 2 runs (132 to 138 atoms): 121 to 393 s each on 16 vCPUs (AMD EPYC, Intel Xeon).", "RPBE single point on a slab in our DFT code, with a search for lower electronic states, 2 runs (132 to 138 atoms): 130 to 168 s each on 16 vCPUs (AMD EPYC, Intel Xeon).", "rev-vdW-DF2 force constants of an adsorbate by finite differences in our DFT code (138 atoms): 2,426 s on 16 vCPUs (Intel Xeon)."]}